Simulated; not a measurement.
{"formula": "KHg2AlBr4", "space_group": "P1", "property": "band gap", "method": {"name": "HSE06, without phonons or spin–orbit coupling, but for the values that name the coupling", "program": "dft", "known_error": "In our tests on 150 semiconductors to which it gave 1 to 4 eV, HSE06 missed the measured gap by 0.3 eV on average, and was up to about 1 eV too narrow in ionic ones."}, "notes": ["The change that spin–orbit coupling makes to the gap is from HSE06 made self-consistent with it.", "In our tests on 16 gaps under 4 eV, HSE06 with the coupling was 0.2 eV narrower than measured on average, and it can be 1 eV narrower in an ionic crystal.", "Coordinates of k are in the reciprocal axes of the conventional cell."], "caution": "The crystal's structure or ground state is in some doubt; see the notes after the results.", "structure": {"cell": {"a": 6.401, "b": 6.896, "c": 7.123, "alpha": 72.3, "beta": 64.04, "gamma": 84.83}, "sites": [["K", "1a", 0, 0, 0], ["Hg", "1a", 0.4173, 0.2178, 0.4839], ["Hg", "1a", 0.9559, 0.216, 0.4036], ["Al", "1a", 0.6429, 0.5521, 0.8387], ["Br", "1a", 0.0053, 0.5774, 0.8279], ["Br", "1a", 0.3743, 0.6834, 0.1072], ["Br", "1a", 0.5393, 0.2076, 0.9454], ["Br", "1a", 0.6512, 0.7003, 0.499]], "relaxed_in": "r²SCAN+rVV10", "starting_structure": "a calculated one from the Alexandria database"}, "values": {"band_gap_eV": 2.4, "gap_type": "direct", "valence_top_at": "zone-boundary point k = (0, 0, 0.5)", "conduction_bottom_at": "zone-boundary point k = (0, 0, 0.5)", "least_direct_gap_eV": 2.4, "band_gap_with_spin_orbit_eV": 2.24, "gap_type_with_spin_orbit": "indirect, but nearly direct", "least_direct_gap_with_spin_orbit_eV": 2.26}, "ground_state": {"method": "r²SCAN+rVV10", "program": "dft", "energy_above_hull_meV_per_atom": 111, "band_gap_eV": 2.25, "band_gap_with_spin_orbit_eV": 2.08, "magnetic_order": "none"}, "notes_on_the_results": {"notes": ["The remaining notes are on the crystal's structure and ground state.", "The crystal's relaxation moved far from the starting structure."]}, "run_times": {"this_property": ["HSE06 single point with band energies, 2 runs (8 atoms): 10 s (18 k-points, bands at 1 k-point) and 38 s (48 k-points, bands at 3 k-points) on 16 vCPUs (Intel Xeon).", "HSE06+SOC single point with band energies (8 atoms, 18 k-points, bands at 1 k-point): 28 s on 16 vCPUs (AMD EPYC).", "Together these used 20 vCPU-minutes."]}}